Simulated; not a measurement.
{"formula": "SrAg2GeS4", "space_group": "I222", "property": "piezoelectric response", "method": {"name": "r²SCAN, from the Berry phases and stresses of strained cells, the Born charges and the vibrations at Γ, at 0 K", "program": "dft", "known_error": "In our tests of r²SCAN on three crystals like wurtzite, d₃₃ was 2 to 20% from the measured one, and a soft crystal's coefficients, or those whose electrons' and atoms' parts largely cancel, can be much further off."}, "notes": ["The coefficients are the independent ones of one domain, in Voigt's notation, with x along a and y in the plane of a and b. e is for a held strain, and d for a free crystal. Both change sign in the inverted crystal.", "The remaining notes are on the crystal's structure and ground state.", "r²SCAN puts Cu's and Ag's filled d levels too high, so such a compound's gap is typically 0.6 to 1.1 eV too narrow, and can close."], "caution": "Some of these results are doubtful; see the notes after them.", "values": {"largest_longitudinal_e_C_per_m2": 0.11, "largest_longitudinal_d_pC_per_N": 2.9, "largest_shear_d_pC_per_N": 8.9, "size_of_hydrostatic_d_pC_per_N": 0.0, "largest_longitudinal_g_mV_m_per_N": 25.5, "largest_thickness_coupling_k2_percent": 0.1, "largest_shear_thickness_coupling_k2_percent": 0.9, "largest_clamped_film_e31f_C_per_m2": 0.17, "largest_harvesting_figure_GPa": 0.26, "e_C_per_m2": {"e14": -0.17, "e25": -0.02, "e36": -0.1}, "d_pC_per_N": {"d14": -8.9, "d25": -1.1, "d36": -5.1}, "elastic_constants_GPa": {"C11": 110, "C12": 46.0, "C13": 38.0, "C22": 57.6, "C23": 32.2, "C33": 58.3, "C44": 19.1, "C55": 19.8, "C66": 19.2}}, "structure": {"cell": {"a": 6.799, "b": 6.93, "c": 7.682}, "sites": [["Ag", "4i", 0, 0, 0.3013], ["Sr", "2b", 0.5, 0, 0], ["Ge", "2d", 0, 0.5, 0], ["S", "8k", 0.189, 0.3126, 0.8355]], "relaxed_in": "r²SCAN", "starting_structure": "a calculated one, made by putting other elements into a structure from the Materials Project or the Crystallography Open Database and relaxing it with the learned potential PET-OMat"}, "ground_state": {"method": "r²SCAN", "program": "dft", "energy_above_hull_meV_per_atom": 0, "magnetic_order": "none"}, "notes_on_the_results": {"notes": ["The longitudinal e is largest in size along (x, y, z) = (0.58, 0.58, 0.58), at −0.11 C/m². Of that, −0.33 comes from the electrons with the atoms held, and +0.22 from the atoms' shifts.", "A plate's most nearly longitudinal thickness vibration has a coupling k² of up to 0.1%, with the plate's normal along (x, y, z) = (0.50, 0.57, 0.65). Along it, the static permittivity with the cell held is 12.8, and the stiffness against stretching is 73 GPa. A shear thickness vibration's k² is up to 0.9%, with the normal along (x, y, z) = (0.69, 0.00, 0.72). Its motion is along (x, y, z) = (0.00, 1.00, 0.00), with an e of 0.13 C/m² in size and a stiffness at zero field of 19.2 GPa. The static permittivity along that normal is 11.5.", "In a film that its substrate holds in the plane, the transverse coefficient e₃₁,f, which is the charge on its faces for a stretch in the plane, is up to 0.17 C/m² in size, with the film's normal along a. With that normal, e₃₁,f is −0.17 C/m² for a stretch along (x, y, z) = (0.00, 0.71, 0.71), against +0.17 for one across that. Of the −0.17, −0.33 comes from the electrons with the atoms held, and +0.16 from the atoms' shifts, to which the vibration at 388 cm⁻¹ (72% S and 28% Ge, by kinetic energy) gives +0.26. The harvesting figure e₃₁,f²/ε is up to 0.26 GPa, with the normal along a, where the film's relative permittivity is 12.6.", "In size, the largest longitudinal d is 2.9 pC/N, along (x, y, z) = (0.58, 0.58, 0.58). The largest voltage coefficient g of a plate with electrodes on its faces, which is d over the free crystal's permittivity, both along its normal, is 25.5 mV m/N, along (x, y, z) = (0.58, 0.54, 0.61). The largest shear coefficient of any cut is 8.9 pC/N in size, with the field along a, and the shear in the plane normal to the field. The crystal isn't polar, so an equal pressure on all sides gives no polarisation.", "The electrons' and the atoms' parts largely cancel, so e and the figures that follow from it are rough."]}, "run_times": {"this_property": ["r²SCAN DFPT Γ-point phonons, permittivity and Born charges with their ground state (8 atoms, 5×5×5 k-mesh, further k-points of its own for the field's response): 39 s on 16 vCPUs (AMD EPYC).", "r²SCAN single point with Berry-phase polarisation, 7 runs (8 atoms, 6×6×6 k-mesh): 23 to 46 s each on 4 vCPUs (AMD EPYC), summing to 3.7 min.", "Together these used 25 vCPU-minutes."]}}